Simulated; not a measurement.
{"series": "SiN(CH3)2* → N(CH3)2* + Si*, on the clean faces of conductors", "what_changes": "the face", "about": "These values are gathered from the members' own records, and the series may have further members that aren't given here. A pair of members is compared in the methods that have both. The methods disagree on it if two put it in opposite orders, each by more than any stated margin, and it's otherwise too close to tell if one is within that margin. Signs are counted likewise. A percentage is null where the mean size is within the margin. Agreement between methods doesn't show that they're right.", "quantities": [{"quantity": "the reaction's energy, in eV", "methods_and_checks": ["Plane-wave PAW DFT. rev-vdW-DF2 made the structures and vibrations, from starts that learned potentials proposed, and r²SCAN+rVV10, optB88-vdW and RPBE are single points on those structures. optB88-vdW is close kin to rev-vdW-DF2, so their agreement shows little, and RPBE has no dispersion, so it binds large fragments too weakly. A star marks what is adsorbed. Each fragment is alone in its cell on a clean face, where a film that grows is crowded and rough. Energies are electronic, with no zero-point energy unless they say so. Against 9 binding energies of H, O and small molecules on Ru, Rh and Ir, derived from measurements, the mean absolute error was 0.33 eV (29% of the mean size) in rev-vdW-DF2, 0.49 (43%) in r²SCAN+rVV10, 0.33 (29%) in optB88-vdW and 0.29 (25%) in RPBE. In rev-vdW-DF2, all of them were too strong. RPBE's error is mostly that of NH₃ and two alkanes, which it binds too weakly or not at all. In rev-vdW-DF2, 7 differences between them of over 0.2 eV (0.61 on average) were 25% off, and 100% had the right sign. So rev-vdW-DF2 missed our pass mark (0.2 eV and 25%, with differences under 50% off and 85% right in sign). Trends between faces are barely tested. No measured case had a halogen, a precursor or a large ligand, or was on Mo or a compound."], "members": [{"member": "C49-TiSi₂(021)", "rev-vdW-DF2": -0.11, "r²SCAN+rVV10": -0.13, "optB88-vdW": -0.16, "RPBE": 0.3}, {"member": "C54-TiSi₂(111)", "note": "Si* moves an atom of the slab by 0.77 Å, so it doesn't simply lie on the face as that was cut.", "rev-vdW-DF2": -0.15, "r²SCAN+rVV10": -0.23, "optB88-vdW": -0.18, "RPBE": 0.02}, {"member": "C54-TiSi₂(131)", "rev-vdW-DF2": 0.08, "r²SCAN+rVV10": 0.14, "optB88-vdW": 0.05, "RPBE": -0.07}, {"member": "CoSi(100)", "rev-vdW-DF2": -0.2, "r²SCAN+rVV10": -0.23, "optB88-vdW": -0.2, "RPBE": -0.22}, {"member": "CoSi₂(110)", "rev-vdW-DF2": 0.08, "r²SCAN+rVV10": 0.09, "optB88-vdW": -0.02, "RPBE": 0.49}, {"member": "CoSi₂(111)", "rev-vdW-DF2": 0.04, "r²SCAN+rVV10": 0.14, "optB88-vdW": 0.04, "RPBE": 0.44}, {"member": "CsCl-type RuSi(110)", "rev-vdW-DF2": 1.07, "r²SCAN+rVV10": 1.25, "optB88-vdW": 1.01, "RPBE": 1.55}, {"member": "HfSi(210)", "rev-vdW-DF2": 0.33, "r²SCAN+rVV10": 0.32, "optB88-vdW": 0.34, "RPBE": 0.1}, {"member": "IrSi(011)", "rev-vdW-DF2": 0.11, "r²SCAN+rVV10": 0.07, "optB88-vdW": 0.13, "RPBE": -0.18}, {"member": "MnP-type RhSi(011)", "rev-vdW-DF2": -0.07, "r²SCAN+rVV10": -0.11, "optB88-vdW": -0.1, "RPBE": -0.4}, {"member": "Mo(110)", "rev-vdW-DF2": -0.35, "r²SCAN+rVV10": -0.35, "optB88-vdW": -0.34, "RPBE": 0.21}, {"member": "Mo(111)", "rev-vdW-DF2": -0.39, "r²SCAN+rVV10": -0.52, "optB88-vdW": -0.39, "RPBE": -0.22}, {"member": "Mo(321)", "rev-vdW-DF2": -0.83, "r²SCAN+rVV10": -0.86, "optB88-vdW": -0.85, "RPBE": -0.87}, {"member": "Mo₃Si(110)", "rev-vdW-DF2": -0.09, "r²SCAN+rVV10": -0.09, "optB88-vdW": -0.08, "RPBE": -0.01}, {"member": "Mo₅Si₃(110)", "rev-vdW-DF2": 0.06, "r²SCAN+rVV10": 0.1, "optB88-vdW": 0.12, "RPBE": 0.41}, {"member": "NbSi₂(10-12)", "rev-vdW-DF2": -0.16, "r²SCAN+rVV10": -0.18, "optB88-vdW": -0.24, "RPBE": 0.2}, {"member": "NiSi(010)", "rev-vdW-DF2": 0.08, "r²SCAN+rVV10": 0.04, "optB88-vdW": 0.11, "RPBE": 0.09}, {"member": "NiSi(111)", "rev-vdW-DF2": -0.32, "r²SCAN+rVV10": -0.28, "optB88-vdW": -0.43, "RPBE": -0.48}, {"member": "NiSi₂(111)", "rev-vdW-DF2": -0.1, "r²SCAN+rVV10": -0.05, "optB88-vdW": -0.17, "RPBE": -0.29}, {"member": "PtSi(011)", "rev-vdW-DF2": -0.07, "r²SCAN+rVV10": -0.21, "optB88-vdW": -0.04, "RPBE": -0.33}, {"member": "ScSi(010)", "rev-vdW-DF2": -0.44, "r²SCAN+rVV10": -0.54, "optB88-vdW": -0.5, "RPBE": -0.63}, {"member": "TaSi₂(10-12)", "rev-vdW-DF2": -0.21, "r²SCAN+rVV10": -0.21, "optB88-vdW": -0.28, "RPBE": 0.04}, {"member": "TiSi(210)", "rev-vdW-DF2": 0.34, "r²SCAN+rVV10": 0.32, "optB88-vdW": 0.39, "RPBE": 0.3}, {"member": "Ti₅Si₃(0001)", "note": "SiN(CH3)2* has no spin in r²SCAN+rVV10, which would make the slab a stronger magnet. Its energy includes rev-vdW-DF2's change with spin less the clean slab's, of -0.01 eV. SiN(CH3)2* had the program's warning on its electronic state: unconfirmed state. N(CH3)2* has no spin in r²SCAN+rVV10, which would make the slab a stronger magnet. Its energy includes rev-vdW-DF2's change with spin less the clean slab's, of -0.04 eV. N(CH3)2* had the program's warning on its electronic state: unconfirmed state. Si* has no spin in r²SCAN+rVV10, which would make the slab a stronger magnet. Its energy includes rev-vdW-DF2's change with spin less the clean slab's, of -0.01 eV. Si* had the program's warning on its electronic state: unconfirmed state.", "rev-vdW-DF2": -0.31, "r²SCAN+rVV10": -0.4, "optB88-vdW": -0.24, "RPBE": 0.0}, {"member": "W(110)", "rev-vdW-DF2": -0.35, "r²SCAN+rVV10": -0.37, "optB88-vdW": -0.31, "RPBE": 0.22}, {"member": "ZrSi₂(021)", "rev-vdW-DF2": -0.39, "r²SCAN+rVV10": -0.39, "optB88-vdW": -0.42, "RPBE": 0.05}, {"member": "hexagonal MoSi₂(10-11)", "rev-vdW-DF2": 0.02, "r²SCAN+rVV10": -0.04, "optB88-vdW": 0.05, "RPBE": 0.21}, {"member": "tetragonal MoSi₂(110)", "rev-vdW-DF2": 0.02, "r²SCAN+rVV10": 0.07, "optB88-vdW": 0.01, "RPBE": -0.07}, {"member": "tetragonal MoSi₂(112)", "rev-vdW-DF2": -0.44, "r²SCAN+rVV10": -0.52, "optB88-vdW": -0.43, "RPBE": -0.66}, {"member": "tetragonal WSi₂(112)", "rev-vdW-DF2": -0.41, "r²SCAN+rVV10": -0.46, "optB88-vdW": -0.41, "RPBE": -0.64}, {"member": "δ-Ni₂Si(100)", "note": "Si* moves an atom of the slab by 0.76 Å, so it doesn't simply lie on the face as that was cut.", "rev-vdW-DF2": 0.08, "r²SCAN+rVV10": 0.2, "optB88-vdW": 0.08, "RPBE": 0.29}]}, {"quantity": "the barrier, as the rise from the reactants to the highest of them, the top and the products, in eV"}]}